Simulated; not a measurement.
{"formula": "KNaMoO2F4", "space_group": "P4/nmm", "property": "electric field gradients and quadrupole couplings", "method": {"name": "r²SCAN", "program": "dft", "known_error": "In our tests on 74 crystals, 83 quadrupole couplings of various elements lay typically 10% from the measured ones, and within 25% four times in five, though small ones can be far off."}, "notes": ["The gradients are for atoms at rest. Vzz is the tensor's principal value of largest size. A coupling is the size of eQVzz/h, for the isotope's tabulated quadrupole moment Q (Stone, IAEA, INDC(NDS)-0833, 2021). A site's number counts its element's sites in the structure's order.", "The remaining notes are on the crystal's structure and ground state.", "The gap in r²SCAN is typically 20 to 30% too narrow, by our tests."], "structure": {"origin_choice": 2, "cell": {"a": 5.953, "c": 8.307}, "sites": [["K", "2a", 0.75, 0.25, 0], ["Na", "2c", 0.25, 0.25, 0.2755], ["Mo", "2c", 0.25, 0.25, 0.7593], ["O", "2c", 0.25, 0.25, 0.5489], ["O", "2c", 0.25, 0.25, 0.9789], ["F", "8j", 0.0206, 0.0206, 0.7673]], "relaxed_in": "r²SCAN", "starting_structure": "a calculated one from the Materials Project"}, "values": {"sites": {"K": {"Vzz_1e21_V_per_m2": 0.94, "asymmetry": 0.0, "isotope": "39K", "quadrupole_coupling_size_MHz": 1.37, "highest_NQR_line_MHz": 0.683}, "Na": {"Vzz_1e21_V_per_m2": -1.07, "asymmetry": 0.0, "Vzz_axis": "along c (towards a neighbouring O)", "isotope": "23Na", "quadrupole_coupling_size_MHz": 2.69, "highest_NQR_line_MHz": 1.34}, "Mo": {"Vzz_1e21_V_per_m2": -51.2, "asymmetry": 0.0, "isotope": "95Mo", "quadrupole_coupling_size_MHz": 27.2, "highest_NQR_line_MHz": 8.17}, "O1": {"Vzz_1e21_V_per_m2": -7.63, "asymmetry": 0.0, "isotope": "17O", "quadrupole_coupling_size_MHz": 4.73, "highest_NQR_line_MHz": 1.42}, "O2": {"Vzz_1e21_V_per_m2": -5.72, "asymmetry": 0.0, "isotope": "17O", "quadrupole_coupling_size_MHz": 3.54, "highest_NQR_line_MHz": 1.06}, "F": {"Vzz_1e21_V_per_m2": -8.65, "asymmetry": 0.8}}}, "ground_state": {"method": "r²SCAN", "program": "dft", "energy_above_hull_meV_per_atom": 158, "magnetic_order": "none"}, "run_times": {"this_property": ["r²SCAN single point with electric field gradients (18 atoms, 150 k-points): 15 s on 4 vCPUs (AMD EPYC)."]}}